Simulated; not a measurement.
{"formula": "TaV2Ir", "space_group": "P4_2/mmc", "property": "relaxed structure and formation energy", "method": {"name": "r²SCAN", "program": "our DFT code", "known_error": "On alloys and other crystals with few anions or none in our tests, it missed measured formation enthalpies by 0.05 eV per atom and volumes by 1.5% on average. Its competing phases and elements may have used any of our builds. Put on one zero, their energies agreed within 0.13 meV per atom in nine of ten, but about one magnetic run in fifty ended in another state."}, "notes": ["A learned potential took the relaxation's first steps, and DFT finished it. No distortion of lower symmetry was looked for, except any that an order of spins or orbitals brings, so the crystal may be unstable against one.", "The values with spin–orbit coupling rest on a further run, with no atom moved. All the others leave it out. In our tests on six compounds, our DFT code and VASP differed by 0.01 eV per atom on average in the coupling's effect on the formation energy.", "The hull is built from a list of measured and predicted phases of these elements, in the same method. Most of those were relaxed by a learned potential and then loosely by DFT, which in a few left the potential's cell as it was.", "In our tests the cohesive energies of 22 transition metals missed by 0.4 eV per atom on average, and a compound carries its elements' errors in proportion.", "The states at the Fermi level are averaged over about 0.1 eV.", "The formation energy is relative to bcc Ta, bcc V and fcc Ir.", "Our list of phases has no other structure of this formula, so none was compared."], "structure": {"cell": {"a": 4.854, "c": 5.018}, "sites": [["Ta", "2e", 0, 0, 0.25], ["V", "4k", 0.2517, 0.5, 0.5], ["Ir", "2c", 0, 0.5, 0]], "relaxed_in": "r²SCAN", "before_relaxation": {"source": "a calculated one from the Open Quantum Materials Database", "space_group": "P4_2/mmc", "cell": {"a": 4.858, "c": 5.059}, "sites": [["Ta", "2e", 0, 0, 0.25], ["V", "4k", 0.2512, 0.5, 0.5], ["Ir", "2c", 0, 0.5, 0]]}}, "values": {"formation_energy_eV_per_atom": -0.473, "energy_above_hull_meV_per_atom": 83, "cohesive_energy_eV_per_atom": 6.58, "band_gap_eV": 0.0, "states_at_fermi_level_per_eV_per_atom": 0.51, "unenhanced_sommerfeld_coefficient_mJ_per_K2_per_mol_of_atoms": 1.21, "density_g_per_cm3": 13.34, "volume_Å3_per_atom": 14.78, "magnetic_order": "none", "formation_energy_with_spin_orbit_eV_per_atom": -0.488, "band_gap_with_spin_orbit_eV": 0.0, "states_at_fermi_level_with_spin_orbit_per_eV_per_atom": 0.51, "dimensions_of_bonding": 3, "is_polar": false, "nearest_neighbours_Å": {"V–V": 2.41, "Ta–Ta": 2.51, "V–Ir": 2.71}, "neighbours": {"Ta": "2 Ta at 2.51 Å, 4 Ir at 2.73 Å and 8 V at 2.99 Å", "V": "6 V (1 at 2.41, 1 at 2.44 and 4 at 3.03 Å), 4 Ir (2 at 2.71 and 2 at 2.79 Å) and 4 Ta at 2.99 Å", "Ir": "8 V (4 at 2.71 and 4 at 2.79 Å) and 4 Ta at 2.73 Å [icosahedron]"}, "lowest_mixture_of_other_formulas": [{"formula": "V3Ir", "space_group": "Pm-3n", "share_of_atoms": 0.667, "formation_energy_eV_per_atom": -0.563, "structure_is_from": "the Materials Project"}, {"formula": "Ta3Ir", "space_group": "Pm-3n", "share_of_atoms": 0.333, "formation_energy_eV_per_atom": -0.542, "structure_is_by_analogy": true}], "energy_above_that_mixture_meV_per_atom": 83}, "notes_on_the_results": {"notes": ["No lower state came from starting with parallel or opposed spins."]}, "run_times": {"relaxation_and_ground_state": ["The learned potential PET-OMat, first guess at the structure, which DFT may not use (8 atoms): 10 s on 4 vCPUs (AMD EPYC).", "Our DFT code, r²SCAN single point, 11 runs: from 7 s (8 atoms, 250 k-points, spin-polarised, light settings) to 43 s (16 atoms, 5×5×5 k-mesh, spin-polarised, light settings) on 4 vCPUs, summing to 3.5 min.", "Our DFT code, r²SCAN relaxation (8 atoms, 320 k-points, 6 steps): 21 s on 4 vCPUs (Intel Xeon).", "Our DFT code, r²SCAN single point with band energies (8 atoms, 360 k-points, bands at 193 k-points): 16 s on 4 vCPUs (Intel Xeon).", "Our DFT code, r²SCAN single point with density of states (8 atoms, 216 k-points, 1,728-point k-mesh for the density of states): 33 s on 4 vCPUs (Intel Xeon).", "Our DFT code, r²SCAN+SOC single point with density of states (8 atoms, 216 k-points, 1,728-point k-mesh for the density of states): 12 s on 16 vCPUs (AMD EPYC).", "Together these used 22 vCPU-minutes."]}}